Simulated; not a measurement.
{"formula": "Ba2Pd3CuSn4", "space_group": "P-4m2", "property": "Bader charges", "method": {"name": "r²SCAN, with Bader's analysis of the density", "program": "our DFT code", "known_error": "In our tests on over 100 crystals, our DFT code's and VASP's mean charges of an element differed by 0.01 e in the median, and by about 0.3 e at most, in perchlorates, where our DFT code's match a calculation with all the electrons."}, "notes": ["Sites are numbered by element in the order of the structure's list, and are given only where an element's atoms differ by 0.05 e or more.", "A Bader charge is not an oxidation state: in a salt it's usually smaller, and in an alloy it also counts how the atoms share the space.", "Our own script averages the atoms' charges, and gives any maximum of the density on a bond between two like atoms of a non-metal or metalloid to those atoms.", "Electrons between the atoms, as in an electride, count as an atom's unless the density has a maximum there.", "The values leave out spin–orbit coupling."], "values": {"mean_charges_e": {"Ba": 1.28, "Pd": -0.85, "Cu": -0.29, "Sn": 0.08}, "charges_of_unlike_sites_e": {"Pd1": -0.76, "Pd2": -0.9, "Sn1": 0.17, "Sn2": 0.16, "Sn3": -0.01}, "mean_basin_volumes_Å3": {"Ba": 26.2, "Pd": 24.1, "Cu": 18.3, "Sn": 25.0}}, "structure": {"cell": {"a": 4.735, "c": 10.842}, "sites": [["Ba", "2g", 0, 0.5, 0.2451], ["Pd", "1a", 0, 0, 0], ["Pd", "2g", 0, 0.5, 0.6287], ["Cu", "1b", 0.5, 0.5, 0], ["Sn", "1c", 0.5, 0.5, 0.5], ["Sn", "1d", 0, 0, 0.5], ["Sn", "2g", 0, 0.5, 0.8838]], "relaxed_in": "r²SCAN", "starting_structure": "a calculated one from the Alexandria database"}, "ground_state": {"method": "r²SCAN", "program": "our DFT code", "energy_above_hull_meV_per_atom": 28, "magnetic_order": "none"}, "run_times": {"this_property": ["Our DFT code, r²SCAN single point with Bader charges (10 atoms, 384 k-points): 49 s on 4 vCPUs (AMD EPYC)."]}}